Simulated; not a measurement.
{"material": "ZrO2 with Ge on 12.5% of the cation sites, with the dopants in quasi-random arrangement 3, stress-free", "wanted": "its permittivity, stiffness and piezoelectric constants", "series": ["ZrO2 with 4 Ge on cation sites, in a cell of 32 formula units, stress-free: the dopants' arrangement changes", "ZrO2 with 4 X on cation sites, in a cell of 32 formula units, with the dopants in quasi-random arrangement 3, stress-free: the element X changes", "ZrO2 with n Ge on cation sites, in a cell of 32 formula units, with the dopants in quasi-random arrangement 3, stress-free: the number n changes"], "method": "Plane-wave PAW DFT in our DFT code, at 0 K, in a neutral periodic cell of 32 formula units, Zr28Ge4O64, with a smooth cutoff centred at 570 eV (510 in HSE06). Structures were searched with the learned potential PET-MAD, and relaxed on the forces of r²SCAN+rVV10. The cations are in one fixed quasi-random arrangement. The search for the tetragonal phase leans against forms in which Hf and Zr lose their eighth bond, so such a form can lie lower. The cell's edges are relaxed and its angles held, but for the monoclinic one. Values in r²SCAN, PBEsol, LDA and HSE06 are each relaxed again in that functional, on its own lattice. Gaps are between the last filled and the first empty level on four k-points that include Γ, after a search for lower electronic states. Optical permittivities and Born charges are by perturbation theory, on k-points that our DFT code refines. The ions' harmonic response, the stiffness and the Berry phases are by finite differences on the k-point (¼, ¼, ¼), and in HSE06 on those four points.", "definitions": "Permittivities are relative and at fixed strain, stiffnesses are at fixed field, and piezoelectric constants are the proper ones. All are those of one domain, with no part from moving walls, hopping defects or a change of phase. Axes 1, 2 and 3 are x, y and z, which lie along or near each cell's a, b and c. In the polar phase a is the long axis, and c points along the polarisation as counted from the fluorite structure. The tetragonal phase has a cell like the fluorite's, and its fourfold axis is that of its largest shift, which is usually a. d33f is along c, with the plane across it clamped. A mean is a third of the trace. The effective polar frequency is that at which one vibration with all the Born charges' strength would give the ions' part of the permittivity. The shifts are means along axis 3, for a field or a strain along it, and linearity is tested only there. Coordinations are Hoppe's effective ones.", "known_errors": ["Mean errors of r²SCAN+rVV10 against measurements at room temperature, with marks that were set beforehand: monoclinic and polar fluorites' static permittivity, 17% on 4 values (mark 25%); bulk yttria-stabilised zirconia's static permittivity, 21% on 4 values (mark 20%) and 44% on 1 change with doping, which misses; doped tetragonal and cubic films' static permittivity, 41% on 6 values (mark 25%), which misses; yttria-stabilised zirconia's optical permittivity, 9% on 1 value (mark 10%).", "For HfO2 and its alloys alone, the sizes were off by these amounts: static permittivity −31 to +145% (8 values).", "For ZrO2 and its alloys alone, the sizes were off by these amounts: static permittivity −11 to +27% (6 values); optical permittivity +9% (1 value).", "Laboratories differ by up to about half on these permittivities. Stiffnesses, piezoelectric constants, strained films and uncompensated vacancies weren't checked against measurements.", "Against denser k-meshes, in one or two doped cells, the semilocal permittivities, stiffnesses and e33 moved by 0.2% at most, and the shears' e by under 2%, but the one k-point splits tetragonal HfO2's two equal principal values by up to 6%.", "In 16 polar cells VASP, along our DFT code's patterns of shifts, differed on average by 2.9% in the ions' part of ε33, 3.7% in e33 and 0.6% in C33.", "In 3 doped hafnias, the standard deviation between two or three quasi-random arrangements was 0 to 2% in the monoclinic phase's mean static permittivity, 1 to 5% in the polar one's, 18 to 39% in the tetragonal one's and 7 to 43% in e33.", "In 5 doped zirconias, the standard deviation between two or three quasi-random arrangements was 0 to 1% in the monoclinic phase's mean static permittivity, 1 to 10% in the polar one's, 2 to 7% in the tetragonal one's and 3 to 32% in e33."], "doubts": ["Some of these results are doubtful; see the notes after them."], "phases": {"polar orthorhombic (Pca2₁)": {"not_found": "It relaxed to a structure nearer to the tetragonal phase. It ended 0.26 Å rms from the pure tetragonal phase, with 0 atoms over 0.7 Å from its sites, and 17% of the way to the Pbcn phase."}, "tetragonal (P4₂/nmc)": {"mean_static_permittivity": {"r²SCAN+rVV10": 36.3, "r²SCAN": 36.2, "PBEsol": 39.7, "LDA": 35.7, "HSE06": 28.0}, "static_permittivity's_principal_values": {"r²SCAN+rVV10": [18.2, 44.2, 46.5], "r²SCAN": [18.2, 43.6, 46.9], "PBEsol": [19.4, 49.0, 50.6], "LDA": [19.2, 43.7, 44.2], "HSE06": [17.5, 28.7, 37.8]}, "mean_optical_permittivity": {"r²SCAN+rVV10": 4.97, "r²SCAN": 4.94, "PBEsol": 5.44, "LDA": 5.43, "HSE06": 4.57}, "gap_eV": {"r²SCAN+rVV10": 4.18, "r²SCAN": 4.22, "PBEsol": 3.54, "LDA": 3.54, "HSE06": 5.49}, "lattice_constants_A": {"r²SCAN+rVV10": [5.242, 5.041, 5.048], "r²SCAN": [5.269, 5.052, 5.059], "PBEsol": [5.222, 5.035, 5.04], "LDA": [5.158, 4.998, 5.005], "HSE06": [5.268, 5.049, 5.049]}, "share_of_Hf_and_Zr_with_eight_bonds_of_those_that_vacancies_allow": {"r²SCAN+rVV10": 0.71, "r²SCAN": 0.68, "PBEsol": 0.75, "LDA": 0.82, "HSE06": 0.46}, "no_value": {"r²SCAN+rVV10": "It's unstable against some strain, so nothing that rests on its stiffness is given."}, "what_explains_them_in_r²SCAN+rVV10": {"volume_per_cation_site_A3": 33.35, "density_g_per_cm3": 6.019, "by_element": {"Ge": {"coordination": 4.9, "bond_A": 1.856, "bader_charge_e": 2.52, "mean_born_charge_e": 4.21, "shift_against_O_pm_per_MV_per_cm": 1.16}, "Zr": {"coordination": 6.4, "bond_A": 2.134, "bader_charge_e": 2.7, "mean_born_charge_e": 5.39, "shift_against_O_pm_per_MV_per_cm": 1.7}, "O": {"coordination": 2.9, "bond_A": 2.078, "bader_charge_e": -1.34, "mean_born_charge_e": -2.62}}, "largest_shear_stress_that_the_held_shape_leaves_GPa": 0.6, "anions'_mean_tetragonal_shift_along_a_b_c_A": [0.34, 0.01, 0.03], "effective_polar_frequency_per_cm": 241, "ions'_part_of_the_permittivity_33": {"linear": 39.7, "between fields of ±1 MV/cm": 39.8}}}, "monoclinic (P2₁/c)": {"mean_static_permittivity": {"r²SCAN+rVV10": 19.8, "r²SCAN": 19.8, "PBEsol": 20.4, "LDA": 19.9, "HSE06": 19.1}, "static_permittivity's_principal_values": {"r²SCAN+rVV10": [16.2, 20.5, 22.6], "r²SCAN": [16.3, 20.6, 22.6], "PBEsol": [17.3, 21.3, 22.8], "LDA": [16.9, 20.9, 22.1], "HSE06": [16.0, 19.7, 21.5]}, "mean_optical_permittivity": {"r²SCAN+rVV10": 4.8, "r²SCAN": 4.78, "PBEsol": 5.24, "LDA": 5.23, "HSE06": 4.45}, "Hill_bulk_and_shear_moduli_GPa": {"r²SCAN+rVV10": [187, 81]}, "gap_eV": {"r²SCAN+rVV10": 3.94, "r²SCAN": 3.93, "PBEsol": 3.2, "LDA": 3.2, "HSE06": 5.07}, "lattice_constants_A": {"r²SCAN+rVV10": [5.378, 5.093, 5.101], "r²SCAN": [5.395, 5.107, 5.115], "PBEsol": [5.356, 5.088, 5.113], "LDA": [5.303, 5.048, 5.076], "HSE06": [5.378, 5.098, 5.104]}, "what_explains_them_in_r²SCAN+rVV10": {"angles_deg": [90.0, 90.0, 97.9], "volume_per_cation_site_A3": 34.6, "density_g_per_cm3": 5.803, "by_element": {"Ge": {"coordination": 5.1, "bond_A": 1.892, "bader_charge_e": 2.51, "mean_born_charge_e": 4.35, "shift_against_O_pm_per_MV_per_cm": 0.68}, "Zr": {"coordination": 6.3, "bond_A": 2.122, "bader_charge_e": 2.68, "mean_born_charge_e": 5.27, "shift_against_O_pm_per_MV_per_cm": 0.62}, "O": {"coordination": 3.0, "bond_A": 2.085, "bader_charge_e": -1.33, "mean_born_charge_e": -2.58}}, "largest_shear_stress_that_the_held_shape_leaves_GPa": 0.6, "effective_polar_frequency_per_cm": 342, "ions'_part_of_the_permittivity_33": {"linear": 15.6, "between fields of ±1 MV/cm": 15.7}}}}, "changes": {"from": "ZrO2 with Ge on 12.5% of the cation sites, stress-free", "the tetragonal phase's mean static permittivity": {"r²SCAN+rVV10": 0.6, "r²SCAN": -2.8, "PBEsol": 2.3, "LDA": 0.5, "HSE06": -6.5, "methods_agree_on_the_sign": "no", "note": "In at least one method the other case's tetragonal cell is far from its pure phase."}, "the monoclinic phase's mean static permittivity": {"r²SCAN+rVV10": -0.8, "r²SCAN": -0.8, "PBEsol": -0.2, "LDA": 0.0, "HSE06": -0.9, "methods_agree_on_the_sign": "too close to tell", "note": "In at least one method the other case's monoclinic cell is far from its pure phase."}}, "r²SCAN+rVV10_structure_of_the_tetragonal_phase": {"cell_A": [[10.484, 0.0, 0.0], [0.0, 10.082, 0.0], [0.0, 0.0, 10.097]], "fractional_positions": {"Ge": "0.0210 0.0052 0.0068; 0.2705 0.2511 0.4964; 0.2239 0.4902 0.2622; 0.7490 0.0086 0.7495", "Zr": "0.0056 0.0105 0.5001; 0.9871 0.2388 0.2418; 0.9958 0.2476 0.7537; 0.0050 0.4939 0.0048; 0.9893 0.5024 0.5095; 0.9958 0.7521 0.2599; 0.0099 0.7653 0.7659; 0.2433 0.9989 0.2504; 0.2512 0.0011 0.7429; 0.2621 0.2659 0.0224; 0.2363 0.4949 0.7514; 0.2594 0.7425 0.0020; 0.2554 0.7276 0.4844; 0.4898 0.0084 0.9973; 0.4956 0.9898 0.5006; 0.5104 0.2585 0.2505; 0.4858 0.2543 0.7550; 0.5143 0.5172 0.9903; 0.5095 0.4914 0.4897; 0.5105 0.7504 0.2422; 0.4849 0.7413 0.7344; 0.7423 0.9990 0.2478; 0.7405 0.2528 0.9876; 0.7471 0.2466 0.5043; 0.7598 0.5036 0.2466; 0.7592 0.5174 0.7554; 0.7556 0.7727 0.9948; 0.7524 0.7585 0.5124", "O": "0.1456 0.1232 0.1058; 0.0868 0.1011 0.3444; 0.1645 0.1473 0.6062; 0.0768 0.0929 0.8589; 0.1040 0.3804 0.1491; 0.1698 0.3596 0.3952; 0.0789 0.4012 0.6539; 0.1449 0.3614 0.8908; 0.1723 0.6178 0.1366; 0.1011 0.6022 0.3711; 0.1486 0.6390 0.6293; 0.1046 0.6164 0.8816; 0.0913 0.8809 0.1191; 0.1504 0.8553 0.3681; 0.0938 0.8978 0.6344; 0.1707 0.8565 0.8632; 0.3959 0.1351 0.1404; 0.3281 0.1038 0.4059; 0.4158 0.0976 0.6507; 0.3327 0.1268 0.8887; 0.3445 0.3926 0.1642; 0.4149 0.3337 0.4106; 0.3265 0.3463 0.6414; 0.3955 0.3799 0.8922; 0.4201 0.6500 0.0999; 0.3442 0.5894 0.3571; 0.3942 0.6045 0.6112; 0.3538 0.6252 0.8615; 0.3446 0.8892 0.1144; 0.3992 0.8590 0.3683; 0.3418 0.8588 0.6169; 0.4141 0.8808 0.8633; 0.6510 0.1337 0.1315; 0.5922 0.1216 0.3813; 0.6627 0.0983 0.6281; 0.5804 0.1548 0.8959; 0.5989 0.3813 0.1163; 0.6574 0.3728 0.3672; 0.5886 0.3485 0.6130; 0.6476 0.3947 0.8672; 0.6672 0.6279 0.1148; 0.5998 0.6180 0.3625; 0.6479 0.6077 0.6155; 0.6100 0.6519 0.8685; 0.5995 0.8809 0.1146; 0.6498 0.8713 0.3716; 0.5932 0.8515 0.6117; 0.6686 0.9158 0.8726; 0.9024 0.1042 0.0952; 0.8419 0.1306 0.3567; 0.9126 0.1535 0.5963; 0.8253 0.1404 0.8352; 0.8491 0.3592 0.1257; 0.9095 0.3744 0.3737; 0.8358 0.3908 0.6196; 0.8959 0.3776 0.8778; 0.9184 0.6059 0.1415; 0.8480 0.6264 0.3830; 0.8990 0.6445 0.6311; 0.8599 0.6377 0.8831; 0.8391 0.8472 0.1614; 0.9017 0.8694 0.4044; 0.8423 0.8914 0.6598; 0.9247 0.8823 0.9172"}}, "notes_on_the_results": {"doubts": ["In r²SCAN+rVV10, r²SCAN, PBEsol and HSE06 the tetragonal cell has distorted with the cell's own period, and only 46 to 75% of the Hf and Zr that could have eight bonds keep them. That can halve its permittivity.", "In r²SCAN+rVV10 the tetragonal cell would deform if it were wholly free, so its permittivity is only that of a held cell. The other methods weren't tested for that.", "In r²SCAN+rVV10 the monoclinic cell lies 30% of the way from the pure phase to the tetragonal phase, so its permittivity can be far from an undistorted one's."]}, "run_times": ["one phase's search with PET-MAD, and its r²SCAN+rVV10 relaxations in our DFT code, 3 runs (96 atoms): 201 to 494 s each on 4 vCPUs (AMD EPYC).", "one phase's search with PET-MAD, and its r²SCAN+rVV10 relaxations in our DFT code, 3 runs (96 atoms): 500 to 602 s each on 8 vCPUs (AMD EPYC).", "r²SCAN+rVV10 relaxations and responses to fields and strains, for 2 phases, in our DFT code (96 atoms): 2,657 s on 16 vCPUs (Intel Xeon).", "the phases relaxed again in r²SCAN, in our DFT code, with steps from PET-MAD (96 atoms): 135 s on 8 vCPUs (AMD EPYC).", "r²SCAN relaxations and responses to fields and strains, for 2 phases, in our DFT code (96 atoms): 981 s on 16 vCPUs (AMD EPYC).", "the phases relaxed again in PBEsol, in our DFT code, with steps from PET-MAD (96 atoms): 150 s on 8 vCPUs (AMD EPYC).", "PBEsol relaxations and responses to fields and strains, for 2 phases, in our DFT code (96 atoms): 646 s on 16 vCPUs (AMD EPYC).", "the phases relaxed again in LDA, in our DFT code, with steps from PET-MAD (96 atoms): 174 s on 8 vCPUs (AMD EPYC).", "LDA relaxations and responses to fields and strains, for 2 phases, in our DFT code (96 atoms): 346 s on 16 vCPUs (AMD EPYC).", "HSE06 relaxations and responses to fields and strains, for 2 phases, in our DFT code (96 atoms): 158 s on one H200."]}